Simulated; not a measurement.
{"formula": "MnPdZnGa", "space_group": "F-43m", "property": "relaxed structure and formation energy", "method": {"name": "r²SCAN", "program": "dft", "known_error": "On magnetic metals in our tests, it missed measured formation enthalpies by 0.08 eV per atom and volumes by 2% on average. Its competing phases and elements may have used any of our builds. Put on one zero, their energies agreed within 0.13 meV per atom in nine of ten, but about one magnetic run in fifty ended in another state."}, "notes": ["A learned potential took the relaxation's first steps, and DFT finished it. No distortion of lower symmetry was looked for, except any that an order of spins or orbitals brings, so the crystal may be unstable against one.", "The hull is built from a list of measured and predicted phases of these elements, in the same method. Most of those were relaxed by a learned potential and then loosely by DFT, which in a few left the potential's cell as it was.", "In our tests the cohesive energies of 22 transition metals missed by 0.4 eV per atom on average, and a compound carries its elements' errors in proportion.", "The states at the Fermi level are averaged over about 0.1 eV.", "Our list of phases has no other structure of this formula, so none was compared.", "r²SCAN can give a metal moments that are too large, or that the real one lacks, and can choose the wrong order."], "structure": {"cell": {"a": 6.121}, "sites": [["Mn", "4a", 0, 0, 0], ["Pd", "4b", 0.5, 0.5, 0.5], ["Zn", "4c", 0.25, 0.25, 0.25], ["Ga", "4d", 0.75, 0.75, 0.75]], "relaxed_in": "r²SCAN", "before_relaxation": {"source": "a calculated one from the Alexandria database", "space_group": "F-43m", "cell": {"a": 6.134}, "sites": [["Mn", "4a", 0, 0, 0], ["Pd", "4b", 0.5, 0.5, 0.5], ["Zn", "4c", 0.25, 0.25, 0.25], ["Ga", "4d", 0.75, 0.75, 0.75]]}}, "values": {"formation_energy_eV_per_atom": -0.368, "energy_above_hull_meV_per_atom": 51, "cohesive_energy_eV_per_atom": 3.28, "band_gap_eV": 0.0, "states_at_fermi_level_per_eV_per_atom": 0.34, "unenhanced_sommerfeld_coefficient_mJ_per_K2_per_mol_of_atoms": 0.8, "density_g_per_cm3": 8.59, "volume_Å3_per_atom": 14.33, "magnetic_order": "ferromagnetic", "kind_of_order_is_decided_in_this_method": true, "net_moment_μB_per_formula_unit": 4.0, "dimensions_of_bonding": 3, "is_polar": false, "nearest_neighbours_Å": {"Mn–Ga": 2.65, "Mn–Zn": 2.65, "Pd–Zn": 2.65}, "neighbours": {"Mn": "4 Ga at 2.65 Å, 4 Zn at 2.65 Å and 6 Pd at 3.06 Å", "Pd": "4 Zn at 2.65 Å, 4 Ga at 2.65 Å and 6 Mn at 3.06 Å", "Zn": "4 Mn at 2.65 Å, 4 Pd at 2.65 Å and 6 Ga at 3.06 Å", "Ga": "4 Mn at 2.65 Å, 4 Pd at 2.65 Å and 6 Zn at 3.06 Å"}, "lowest_mixture_of_other_formulas": [{"formula": "MnPdGa", "space_group": "P6_3/mmc", "share_of_atoms": 0.5, "formation_energy_eV_per_atom": -0.51, "structure_is_by_analogy": true}, {"formula": "PdZn3", "space_group": "I4/mmm", "share_of_atoms": 0.333, "formation_energy_eV_per_atom": -0.376, "structure_is_from": "the Materials Project"}, {"formula": "MnGa", "space_group": "P4/mmm", "share_of_atoms": 0.167, "formation_energy_eV_per_atom": -0.236, "structure_is_from": "the Materials Project"}], "energy_above_that_mixture_meV_per_atom": 51}, "notes_on_the_results": {"notes": ["The formation energy is relative to antiferromagnetic δ-Mn (lower in r²SCAN than its usual form), fcc Pd (ferromagnetic in r²SCAN, unlike the real metal; the moments lower that metal by about 10 meV per Pd atom), hcp Zn and α-Ga."]}, "run_times": {"relaxation_and_ground_state": ["The learned potential PET-OMat, first guess at the structure, which DFT may not use (4 atoms): 8 s on 4 vCPUs (AMD EPYC).", "r²SCAN single point, 7 runs (spin-polarised): from 5 s (4 atoms, 6×6×6 k-mesh) to 36 s (8 atoms, 768 k-points) on 4 vCPUs, summing to 1.8 min.", "r²SCAN relaxation (4 atoms, 9×9×9 k-mesh, spin-polarised, 5 steps): 9 s on 4 vCPUs (AMD EPYC).", "r²SCAN relaxation, 3 runs (spin-polarised): from 8 s (8 atoms, 360 k-points, 4 steps) to 41 s (8 atoms, 768 k-points, 5 steps) on 16 vCPUs, summing to 59 s.", "r²SCAN single point with band energies (4 atoms, 15×15×15 k-mesh, bands at 132 k-points, spin-polarised): 21 s on 4 vCPUs (AMD EPYC).", "Together these used 25 vCPU-minutes."]}}